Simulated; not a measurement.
{"material": "amorphous SiO₂/largely crystalline HfO₂ with an oxide layer of 75% Al and 25% Pb", "family": "dipole layers between amorphous silica and largely crystalline hafnia", "design": {"dopant": "Pb", "codopant": "Al", "share": 75}, "added_cations_1e14_per_cm2": {"Al": 5.44, "Pb": 1.81}, "method": "Learned potentials made this structure. NEP89 quenched the two films, and PET-MAD relaxed them, and then, with every mass set to 25 u, melted the middle of the stack at 5000 K, held it at 3200 K for 4.5 ps, cooled it to 1400 K in 9 ps and then to 100 K, and relaxed it. r²SCAN at 500 eV (PAW, Γ point, dipole correction) then relaxed it for up to 12 steps, towards 0.12 eV/Å. Atoms tagged 0 stayed where the potentials put them, and those tagged 2 moved as one body. The undoped stacks' and crystalline oxides' values were calculated beforehand in the DFT code, with the same PAW files. A threshold shift is the vacuum step of a blank, which is the same stack with a layer of HfO₂, less this stack's.", "check_against_measurements": "This method missed its check: for six elements, differences between mean shifts were 0.32 V off, where 0.25 was allowed and predicting no change gives 0.44. That supports a large change's direction, and not its size. The other quantities are unchecked. Measured with Al alone, in other stacks: +40 mV for each 10¹⁴/cm² (Suarez-Segovia et al., IEEE Electron Device Letters), and +0.12 V for 0.56 nm of its oxide (Zheng et al., IEEE Transactions on Electron Devices, 2022). No measured shift was compared for Pb.", "limits": "There is no silicon channel, gate metal or fixed charge, and the layer was put at the interface by hand. The potentials have no explicit long-range electrostatics. PET-MAD's energies favour large dipoles more than r²SCAN's do, so it probably exaggerates differences between layers. The slab's free faces can set its gap. The melt's height is fixed by an assumed volume for each oxide, which the added thickness mostly repeats.", "note": "This is one small glass. Its step scatters from glass to glass by 0.6 to 1.2 V, depending on the layer, so only the mean of many is a prediction. A state's shares are as the DFT code divides it among the atoms, and another division would give other shares.", "zero_of_the_shifts": "The blank only adds HfO₂ to HfO₂, which should shift nothing, yet its vacuum step lies 0.26 ± 0.05 V from that of the stack with no layer, for an unknown cause. So the zero of these shifts is unsure by about that much, and those from the blank were mostly more negative than the measured ones. This layer's mean shift is negative from the blank and positive from the stack with no layer, so the calculation doesn't show which way it moves a threshold.", "threshold_shift_of_all_cells_V": {"mean": -0.208, "standard_error": 0.081, "cells": 128, "mean_from_the_stack_with_no_layer": 0.057}, "r2SCAN": {"vacuum_step_hafnia_less_silica_eV": -2.474, "slab_gap_eV": 4.006, "highest_filled_state_shares": {"O": 0.82, "Si": 0.03, "Hf": 0.02, "Al": 0.0, "Pb": 0.13}, "lowest_empty_state_shares": {"O": 0.4, "Si": 0.0, "Hf": 0.6, "Al": 0.0, "Pb": 0.0}, "threshold_shift_V": 0.856, "largest_force_left_eV_per_angstrom": 0.082, "dopants": {"Al": {"effective_coordination_number": 4.19, "oxygen_bond_angstrom": 1.8, "share_of_its_oxygens_on_Si": 0.36, "share_of_its_oxygens_on_Hf": 0.68}, "Pb": {"effective_coordination_number": 2.9, "oxygen_bond_angstrom": 2.284, "share_of_its_oxygens_on_Si": 0.33, "share_of_its_oxygens_on_Hf": 0.83}}, "Si_O_Si_bridges": 42, "oxygens_on_one_Si": 12, "O_O_bonds": 0}, "structure_from_the_learned_potentials": {"cell_angstrom": [10.5, 10.5, 29.0], "elements": "O O O O Si O Si O O O O O Si O O Si Si Si O Si Si O O O Si O Si O O Si O O O Si O O O O O Si Si O O Si O O O O O Si Si O O O O O O Si Si O Si O O O Si Si O O Si O O Si O O Hf Hf O O O O O O O O O Hf Hf O Hf O Hf Hf Hf Hf O O Hf O Hf O O O O O O O O Hf Hf O Hf Hf Hf O O O Hf O O O O O O Hf O Hf O O O O O O Hf Hf O O O Hf O O O O Hf Hf Al O O Al Al Al O O O O O O Al Pb O Pb Al O O", "tags": "1011000011011110101110010000111011011111000100010111010000001110010100101121121211222112121112222122121112122222112222212112111112122121111222121111111111111111111", "positions_angstrom": [[4.712, 7.612, 10.538], [8.443, 6.073, 7.911], [6.057, 4.124, 12.109], [5.03, 10.24, 12.072], [9.724, 2.888, 8.392], [2.887, 0.908, 8.097], [4.263, 3.494, 7.064], [10.034, 6.24, 5.901], [1.008, 9.212, 10.061], [1.44, 0.132, 12.244], [4.219, 4.968, 6.398], [9.836, 6.7, 10.382], [3.554, 1.78, 9.35], [5.383, 5.151, 9.69], [4.378, 6.733, 13.098], [7.697, 0.242, 5.922], [2.039, 1.642, 12.183], [8.454, 5.959, 6.278], [4.921, 1.096, 9.828], [0.957, 5.462, 14.016], [6.159, 3.354, 13.575], [3.634, 6.554, 8.259], [2.22, 6.694, 6.095], [7.275, 0.858, 11.242], [1.938, 1.7, 7.01], [7.77, 4.581, 5.687], [6.352, 8.117, 6.181], [4.83, 7.526, 6.037], [7.828, 5.359, 10.423], [5.86, 0.166, 10.775], [8.749, 2.759, 11.988], [3.028, 2.708, 6.308], [8.923, 8.897, 9.142], [9.048, 5.643, 9.39], [8.655, 2.882, 7.205], [9.259, 1.848, 9.564], [7.62, 3.778, 14.217], [1.044, 6.704, 15.005], [0.29, 5.787, 12.599], [8.103, 2.108, 10.675], [7.491, 9.409, 8.565], [9.236, 10.458, 5.478], [0.541, 7.594, 7.996], [1.257, 9.156, 11.653], [6.641, 9.567, 5.449], [3.904, 3.24, 8.657], [10.012, 4.357, 9.027], [6.491, 9.563, 9.802], [6.643, 8.289, 7.764], [4.219, 6.264, 9.717], [6.516, 4.435, 10.577], [2.555, 8.318, 12.067], [7.672, 0.173, 7.556], [10.449, 8.443, 12.296], [0.144, 10.117, 7.763], [0.609, 8.67, 5.594], [5.844, 3.1, 6.893], [0.024, 8.908, 8.844], [0.727, 7.261, 6.395], [7.322, 1.73, 5.37], [9.784, 6.956, 12.022], [0.851, 2.597, 12.676], [3.071, 5.938, 10.856], [1.306, 0.767, 5.838], [0.179, 10.134, 6.133], [3.675, 7.215, 11.758], [0.671, 2.4, 7.811], [8.454, 7.019, 12.908], [3.73, 6.478, 6.662], [7.495, 7.1, 5.636], [2.608, 1.947, 10.682], [7.357, 3.101, 6.276], [3.244, 1.721, 13.359], [6.005, 1.77, 13.66], [7.423, 7.195, 23.202], [6.061, 3.722, 19.466], [2.338, 5.941, 18.763], [8.571, 1.946, 23.63], [10.343, 5.478, 19.916], [8.897, 3.697, 21.817], [0.012, 1.971, 19.98], [1.315, 2.197, 15.452], [3.32, 5.442, 23.628], [0.923, 3.693, 21.624], [0.884, 8.945, 23.583], [0.78, 0.064, 19.437], [3.855, 5.479, 17.558], [8.572, 8.944, 23.63], [0.981, 3.667, 19.523], [6.172, 3.698, 21.618], [6.138, 7.466, 19.515], [8.675, 8.856, 17.87], [5.112, 9.041, 16.578], [7.423, 3.696, 23.204], [3.326, 8.949, 23.626], [6.13, 8.947, 23.571], [4.762, 8.948, 22.097], [4.848, 9.826, 14.842], [10.014, 8.946, 22.108], [3.326, 1.946, 23.626], [7.2, 9.501, 19.125], [3.642, 3.696, 21.809], [8.679, 5.893, 16.266], [7.792, 4.124, 18.778], [5.008, 7.334, 17.89], [3.647, 7.196, 21.817], [2.418, 4.717, 13.915], [4.762, 1.948, 22.097], [7.426, 0.194, 23.203], [0.882, 1.947, 23.585], [10.014, 1.947, 22.109], [2.176, 3.694, 23.207], [3.754, 1.812, 17.845], [10.483, 7.407, 17.73], [8.895, 7.199, 21.812], [6.126, 5.446, 23.574], [2.176, 7.196, 23.208], [6.173, 7.194, 21.616], [0.925, 7.198, 21.623], [5.23, 5.53, 19.881], [3.646, 0.198, 21.81], [5.305, 1.779, 19.775], [4.94, 8.99, 20.089], [2.181, 0.195, 23.209], [4.951, 3.74, 17.82], [1.113, 7.364, 19.489], [2.664, 4.158, 16.416], [3.952, 1.817, 15.951], [9.532, 1.025, 14.724], [0.878, 5.45, 23.575], [9.583, 8.979, 15.846], [8.568, 5.448, 23.627], [4.76, 5.445, 22.099], [9.075, 5.47, 18.064], [6.13, 1.948, 23.57], [4.892, 0.036, 17.925], [2.087, 9.035, 19.38], [9.648, 2.735, 13.705], [10.053, 8.913, 19.93], [8.899, 0.196, 21.818], [0.924, 0.195, 21.628], [6.174, 0.195, 21.617], [0.562, 0.397, 16.188], [10.01, 5.449, 22.103], [3.148, 2.928, 14.863], [2.747, 3.052, 19.168], [7.067, 8.973, 16.491], [3.949, 5.594, 14.294], [4.728, 0.566, 13.59], [0.524, 7.948, 16.048], [1.641, 9.306, 16.004], [9.903, 0.037, 17.874], [4.077, 6.406, 15.819], [7.969, 7.068, 18.766], [0.076, 3.982, 17.687], [0.012, 4.338, 14.801], [5.797, 10.495, 19.616], [8.119, 9.657, 14.26], [4.806, 3.997, 14.362], [7.3, 6.079, 14.603], [0.973, 3.738, 16.227], [6.999, 3.041, 9.917], [1.845, 0.924, 17.858]]}, "structure_after_r2SCAN": {"cell_angstrom": [10.5, 10.5, 29.0], "elements": "O O O O Si O Si O O O O O Si O O Si Si Si O Si Si O O O Si O Si O O Si O O O Si O O O O O Si Si O O Si O O O O O Si Si O O O O O O Si Si O Si O O O Si Si O O Si O O Si O O Hf Hf O O O O O O O O O Hf Hf O Hf O Hf Hf Hf Hf O O Hf O Hf O O O O O O O O Hf Hf O Hf Hf Hf O O O Hf O O O O O O Hf O Hf O O O O O O Hf Hf O O O Hf O O O O Hf Hf Al O O Al Al Al O O O O O O Al Pb O Pb Al O O", "tags": "1011000011011110101110010000111011011111000100010111010000001110010100101121121211222112121112222122121112122222112222212112111112122121111222121111111111111111111", "positions_angstrom": [[4.709, 7.732, 10.463], [8.443, 6.073, 7.911], [6.118, 4.229, 12.046], [5.051, 10.351, 12.06], [9.724, 2.888, 8.392], [2.887, 0.908, 8.097], [4.263, 3.494, 7.064], [10.034, 6.24, 5.901], [1.022, 9.274, 10.039], [1.391, 0.258, 12.237], [4.219, 4.968, 6.398], [9.916, 6.738, 10.315], [3.573, 1.779, 9.31], [5.404, 5.232, 9.667], [4.452, 6.927, 13.043], [7.697, 0.242, 5.922], [2.027, 1.755, 12.092], [8.454, 5.959, 6.278], [4.951, 1.117, 9.779], [1.073, 5.71, 13.965], [6.249, 3.516, 13.519], [3.634, 6.554, 8.259], [2.22, 6.694, 6.095], [7.28, 0.948, 11.231], [1.938, 1.7, 7.01], [7.77, 4.581, 5.687], [6.352, 8.117, 6.181], [4.83, 7.526, 6.037], [7.872, 5.432, 10.397], [5.886, 0.222, 10.754], [8.747, 2.889, 11.936], [3.028, 2.708, 6.308], [8.923, 8.89, 9.143], [9.091, 5.671, 9.361], [8.655, 2.882, 7.205], [9.269, 1.855, 9.569], [7.691, 3.983, 14.17], [1.204, 7.004, 14.879], [0.464, 5.942, 12.512], [8.107, 2.184, 10.646], [7.491, 9.409, 8.565], [9.236, 10.458, 5.478], [0.541, 7.594, 7.996], [1.256, 9.271, 11.629], [6.641, 9.567, 5.449], [3.904, 3.24, 8.657], [10.012, 4.357, 9.027], [6.537, 9.59, 9.833], [6.643, 8.289, 7.764], [4.237, 6.336, 9.711], [6.56, 4.518, 10.517], [2.572, 8.46, 12.042], [7.672, 0.173, 7.556], [10.448, 8.54, 12.253], [0.144, 10.117, 7.763], [0.609, 8.67, 5.594], [5.844, 3.1, 6.893], [0.024, 8.908, 8.844], [0.727, 7.261, 6.395], [7.322, 1.73, 5.37], [9.862, 7.026, 11.939], [0.896, 2.788, 12.556], [3.113, 6.043, 10.884], [1.306, 0.767, 5.838], [0.179, 10.134, 6.133], [3.705, 7.371, 11.714], [0.671, 2.4, 7.811], [8.525, 6.958, 12.787], [3.73, 6.478, 6.662], [7.495, 7.1, 5.636], [2.595, 1.961, 10.598], [7.357, 3.101, 6.276], [3.281, 1.886, 13.202], [6.087, 1.931, 13.613], [7.636, 7.764, 23.02], [6.281, 4.234, 19.3], [2.443, 6.35, 18.702], [8.784, 2.515, 23.447], [10.494, 6.039, 19.765], [9.11, 4.266, 21.634], [0.221, 2.537, 19.809], [1.455, 2.54, 15.249], [3.534, 6.011, 23.445], [1.136, 4.262, 21.442], [1.097, 9.514, 23.4], [0.956, 0.63, 19.246], [4.011, 5.855, 17.536], [8.785, 9.513, 23.448], [1.227, 4.254, 19.359], [6.384, 4.267, 21.435], [6.31, 8.016, 19.319], [8.864, 9.352, 17.694], [5.337, 9.66, 16.564], [7.636, 4.265, 23.021], [3.54, 9.518, 23.444], [6.343, 9.516, 23.389], [4.976, 9.517, 21.914], [4.864, 10.056, 14.782], [10.227, 9.515, 21.925], [3.539, 2.515, 23.444], [7.351, 10.011, 18.932], [3.855, 4.265, 21.627], [8.84, 6.358, 16.086], [7.995, 4.627, 18.598], [5.171, 7.897, 17.675], [3.86, 7.765, 21.634], [2.514, 4.891, 13.954], [4.975, 2.517, 21.914], [7.639, 0.764, 23.021], [1.095, 2.516, 23.402], [10.227, 2.516, 21.926], [2.389, 4.263, 23.024], [3.865, 2.418, 17.597], [10.661, 7.844, 17.565], [9.108, 7.768, 21.629], [6.339, 6.016, 23.392], [2.389, 7.765, 23.025], [6.386, 7.763, 21.433], [1.138, 7.768, 21.441], [5.396, 6.06, 19.643], [3.859, 0.768, 21.628], [5.569, 2.348, 19.708], [5.125, 9.554, 19.903], [2.394, 0.764, 23.026], [5.192, 4.18, 17.64], [1.275, 7.898, 19.322], [2.819, 4.311, 16.56], [4.069, 2.087, 15.721], [9.617, 1.376, 14.631], [1.091, 6.019, 23.393], [9.785, 9.38, 15.688], [8.781, 6.018, 23.444], [4.973, 6.014, 21.916], [9.273, 5.967, 17.885], [6.343, 2.518, 23.388], [5.09, 0.712, 17.827], [2.244, 9.566, 19.182], [9.714, 3.054, 13.604], [10.235, 9.451, 19.752], [9.112, 0.765, 21.635], [1.138, 0.764, 21.445], [6.387, 0.764, 21.435], [0.733, 0.746, 16.005], [10.223, 6.018, 21.92], [3.211, 3.128, 14.618], [2.981, 3.527, 19.133], [7.292, 9.624, 16.318], [4.073, 5.776, 14.233], [4.767, 0.768, 13.524], [0.7, 8.31, 15.868], [1.82, 9.664, 15.851], [10.08, 0.52, 17.691], [4.146, 6.534, 15.764], [8.124, 7.578, 18.559], [0.23, 4.446, 17.559], [0.105, 4.631, 14.756], [5.992, 11.074, 19.466], [8.231, 10.055, 14.131], [4.884, 4.175, 14.249], [7.352, 6.316, 14.507], [1.136, 4.03, 16.144], [7.023, 3.117, 9.858], [1.979, 1.445, 17.654]]}, "run_times": ["melt and quench of 2 cells with the learned potential PET-MAD, 64 runs (163 atoms): 2,264 to 5,360 s each on 4 vCPUs (AMD EPYC, Intel Xeon).", "r²SCAN relaxation, 128 runs (163 atoms): 98 to 851 s each on 16 vCPUs (AMD EPYC, Intel Xeon).", "HSE06 single point, 4 runs (163 atoms): 408 to 839 s each on 16 vCPUs (AMD EPYC, Intel Xeon)."]}